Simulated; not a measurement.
{"formula": "TiMnGa2", "space_group": "P4/mmm", "property": "magnetic moments under pressure", "method": {"name": "r²SCAN, from cells of slightly less and more volume with the shape and atoms relaxed, at 0 K", "program": "dft", "known_error": "In our tests of r²SCAN on three strongly magnetic metals, the net moment's fall with pressure was within 12% of the measured one in two of them, but three times too small in YFe₂, and in 29 crystals whose d ln m/d ln V was 1 or more, another meta-GGA found no magnetic order in half, and typically differed by a factor of two in the rest."}, "notes": ["The remaining notes are on the crystal's structure and ground state.", "r²SCAN can give a metal moments that are too large, or that the real one lacks, and can choose the wrong order."], "values": {"log_moment_slope_with_log_volume": 0.96, "hydrostatic_bulk_modulus_GPa": 104}, "structure": {"cell": {"a": 3.909, "c": 3.9}, "sites": [["Ti", "1a", 0, 0, 0], ["Mn", "1c", 0.5, 0.5, 0], ["Ga", "2e", 0, 0.5, 0.5]], "relaxed_in": "r²SCAN", "starting_structure": "a calculated one from the Alexandria database"}, "ground_state": {"method": "r²SCAN", "program": "dft", "energy_above_hull_meV_per_atom": 0, "magnetic_order": "ferromagnetic"}, "notes_on_the_results": {"notes": ["With 2% less and more volume (steps of 0.02 in ln V), and the shape and atoms relaxed, in the same magnetic order, the pressure changes by +2.20 and −1.96 GPa, which is a bulk modulus of 104 GPa. Each 1% of volume changes a by 0.36% and c by 0.28%.", "The integral of the spin density's size, which is 1.10 μB per atom, changes by −1.96% when squeezed and by +1.89% when stretched, so d ln m/d ln V is 0.96. The net moment changes by −0.056 and +0.063 μB per formula unit."]}, "run_times": {"this_property": ["r²SCAN relaxation in a fixed cell, 7 runs (4 atoms, 3,528 k-points, spin-polarised, 1 step): 7 to 42 s each on 16 vCPUs, summing to 1.8 min."]}}